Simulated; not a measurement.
{"step": "H in a bond of the channel → H on the interface's O, in a cell of charge +1", "site": "one of the stack's own O atoms", "place": "0.3 Å into the Si₀.₅Ge₀.₅ from interface 1, strained Si₀.₅Ge₀.₅(001) under SiO₂", "stack": "SiO₂ on strained Si₀.₅Ge₀.₅(001)", "series": ["a proton that crosses the interface in a stack of SiO₂ on strained Si₀.₅Ge₀.₅(001)"], "model": "The clean cell has 208 atoms and is 10.9 × 10.9 Å in the plane. It repeats 18 Å of Si₀.₅Ge₀.₅ and 12 Å of amorphous SiO₂, with no vacuum. In the plane the Si₀.₅Ge₀.₅ has r²SCAN's lattice constant of Si (a = 5.444 Å). The alloy is ordered, but its atoms that bond to the film's anions are all Si, and so are those that bear H. Its band edges are those of a 16-atom cell, which in r²SCAN lay within 0.06 eV (about 10% of the gap) of the mean of six random 64-atom ones. The film is one small, fully bonded network of about 2.2 g/cm³, which stands in for the glass. The channel's atoms with one, two and three bonds to O number 2, 5 and 2 at interface 1, and 2, 5 and 0 at interface 2. The cell has the bonds of a model of SiO₂ on Si(001). That is one of 48 networks that were annealed by switching bonds under a model of springs, with six H atoms on chosen sorts of site. The learned potential PET-MAD relaxed the lowest, and r²SCAN chose among eight for a low energy, a clean gap, a small field in the channel and a usual density. The cell was aged until 47 anneals and pushes with PET-MAD proposed nothing that r²SCAN put 0.01 eV lower. r²SCAN then relaxed its atoms and its period. A real interface has many local structures, and this is only one. The disorder of so small a cell leaves a built-in field of about 0.5 V/nm in the film, in HSE06, which shifts its levels with depth.", "method": "Plane-wave PAW DFT in our DFT code, with waves that fade out about a cutoff of 510 eV and end at 561, the one k-point (¼, ¼, ¼) and 0.01 eV of Gaussian smearing. A model of springs sketched routes for this step, with its possible partners and the sides from which they meet. A learned potential followed those, and proposed 2 routes. The meta-GGA r²SCAN took a single point at each one's top, and relaxed the ends of each, with all atoms free in a fixed lattice. It ran a climbing-image nudged elastic band of five inner images on 2 of them, and the one with about the lowest top is given, with a preference for the named bonds and for low ends. The screened hybrid HSE06 then relaxed that route's ends and band again. The values in the double range-separated hybrid HISS are single points on HSE06's structures. A charge's periodic images are removed by this study's own solution of Komsa and Pasquarello's model for layered dielectrics. A band edge is the bulk's in the same functional, lined up by the potential in its layer. Every functional's start, top and end were solved with a search for lower electronic states. This is one step at one site of one model, and another mechanism can be lower. The energies have no vibrations, tunnelling or temperature.", "known_errors": "Against 10 measured activation energies of H₂'s reaction with dangling bonds and of the H's loss, with zero-point terms, HSE06 was 0.35 eV off on average (16% of their size). That missed our marks, but beat predicting no change between like cases. The others' mean misses were: HISS 0.36 eV (17%), r²SCAN 0.39 eV (18%). At the Si and Ge of a channel, its barriers counted from H₂ in the gas were on average 0.33 eV too low (21%), and its energies to free an H atom 0.48 eV too high (18%). Some of the measured barriers count from H₂ dissolved in the oxide, which could move that first error by 0.1 eV (6%) either way. Those are all in Si, SiGe, SiC or SiO₂, and no other material's, passivant's or step's energy was checked. In 162 cases drawn at random, a wider search from another seed found a top over 0.1 eV lower in r²SCAN for 11, by up to 1.05 eV (65% of its barrier). In 124 cases, VASP's r²SCAN barrier on the same structures differed by 0.01 eV on average (0.9%).", "notes": ["In HSE06 the path passes a well of at least 0.50 eV, so it is more than one step, and only one of its tops was climbed.", "In r²SCAN the path passes a well of at least 0.36 eV, so it is more than one step, and only one of its tops was climbed."], "conventions": "The reaction energy is the end's less the start's. Each is this route's own local minimum, with the reactants or the products side by side, and their lowest form can lie well under it. Atoms keep their numbers in the clean stack, but for added ones and the site's own H, which follow those, and z runs across the layers. Each near atom is given in one periodic image, so a bond may cross the cell's edge. An IAO charge is an atom's charge in our DFT code's intrinsic atomic orbitals. This thin cell's gap is wider than the bulk's, so it can hold a carrier on atoms that it would leave in a thick layer.", "bonds_in_HSE06": {"broken": ["Si89–H209", "Si104–H209"], "formed": ["Si89–Si104", "O144–H209"]}, "barrier_eV": {"HSE06": 1.66, "HISS": 1.87, "r²SCAN": 1.71}, "reverse_barrier_eV": {"HSE06": 1.49, "HISS": 1.65, "r²SCAN": 1.41}, "reaction_energy_eV": {"HSE06": 0.17, "HISS": 0.22, "r²SCAN": 0.3}, "agreement_of_the_functionals": {"spread_of_the_barrier": "0.21 eV, or 13% of HSE06's barrier", "all_give_the_reaction_energy_one_sign": true}, "paths": {"HSE06": {"distance_along_it_angstrom": [0.0, 1.49, 2.96, 4.52, 5.57, 6.66, 7.74], "uncorrected_energy_eV": [0.0, 0.69, 0.19, 1.66, 0.87, 0.28, 0.14], "lengths_angstrom": {"Si89–Si104": [3.01, 2.85, 2.33, 2.33, 2.34, 2.32, 2.33], "Si89–H209": [1.61, 1.55, 1.57, 1.94, 2.54, 3.23, 3.89], "Si104–H209": [1.59, 1.66, 2.64, 2.07, 2.17, 2.29, 2.39], "O144–H209": [2.59, 2.14, 2.99, 1.36, 0.97, 0.98, 0.98]}}, "r²SCAN": {"distance_along_it_angstrom": [0.0, 1.43, 2.76, 4.08, 5.19, 6.14, 7.28], "uncorrected_energy_eV": [0.0, 0.62, 0.26, 1.71, 0.98, 0.45, 0.27], "lengths_angstrom": {"Si89–Si104": [3.03, 2.87, 2.32, 2.34, 2.34, 2.33, 2.33], "Si89–H209": [1.62, 1.55, 1.58, 1.93, 2.61, 3.21, 3.91], "Si104–H209": [1.59, 1.63, 2.53, 2.03, 2.18, 2.28, 2.39], "O144–H209": [2.58, 2.14, 2.78, 1.34, 0.98, 0.98, 0.99]}}}, "hydrogen's_vibrations_in_r²SCAN": {"moving_atoms_with_all_others_held": ["H209"], "harmonic_modes_per_cm": {"start": [668, 950, 1951], "top": ["1269i", 861, 933], "end": [520, 1140, 3314]}, "zero_point_energy_to_add_eV": {"barrier": {"H": -0.11, "D": -0.078}, "reverse_barrier": {"H": -0.197, "D": -0.139}, "reaction_energy": {"H": 0.087, "D": 0.062}}}, "rates": {"about": "Estimates as (kT/h) exp(−barrier/kT), with any zero-point term above, and with no entropy or tunnelling. They are for atoms that already lie as at that end, so the supply of a reactant isn't in them. A barrier under 0.15 eV has none, nor has a path with no top between its ends, or an end that is held or that lies over a dip. The isotope ratio is from the harmonic partition functions of the modes above. An error of 0.1 eV is a factor of 18 at 125 °C, and of 6 at 400 °C.", "forward at 125 °C": {"log10_per_second": {"HSE06": -6.7, "HISS": -9.4, "r²SCAN": -7.3}, "spread_in_decades": 2.7, "rate_over_that_with_D_for_every_moving_H": 2.7}, "forward at 400 °C": {"log10_per_second": {"HSE06": 1.5, "HISS": 0.0, "r²SCAN": 1.2}, "spread_in_decades": 1.5, "rate_over_that_with_D_for_every_moving_H": 1.9}, "reverse at 125 °C": {"log10_per_second": {"HSE06": -3.4, "HISS": -5.5, "r²SCAN": -2.4}, "spread_in_decades": 3.1, "rate_over_that_with_D_for_every_moving_H": 5.6}, "reverse at 400 °C": {"log10_per_second": {"HSE06": 3.5, "HISS": 2.3, "r²SCAN": 4.1}, "spread_in_decades": 1.8, "rate_over_that_with_D_for_every_moving_H": 2.8}}, "electrons_in_HSE06": {"gap of Si₀.₅Ge₀.₅, eV": 0.74, "start": {"iao_charges": {"H209": -0.18, "Si89": 0.78, "Si104": 1.27, "O144": -0.87}}, "top": {"iao_charges": {"H209": 0.23, "Si89": 0.53, "Si104": 0.99, "O144": -0.8}}, "end": {"iao_charges": {"H209": 0.43, "Si89": 0.51, "Si104": 0.93, "O144": -0.72}}}, "ends_in_HSE06": {"start": [{"atom": "H209", "bonds_angstrom": {"Si104": 1.593, "Si89": 1.613}, "bond_angles_degrees": [139.8]}, {"atom": "Si89", "bonds_angstrom": {"O107": 1.604, "H209": 1.613, "Si83": 2.28, "Ge86": 2.335}, "bond_angles_degrees": [92.4, 102.7, 108.8, 110.2, 117.2, 121.6]}, {"atom": "Si104", "bonds_angstrom": {"H209": 1.593, "O196": 1.608, "O144": 1.61, "Si96": 2.273}, "bond_angles_degrees": [97.5, 103.7, 107.6, 112.5, 115.0, 117.8]}, {"atom": "O144", "bonds_angstrom": {"Si104": 1.61, "Si101": 1.667}, "bond_angles_degrees": [145.7]}], "end": [{"atom": "H209", "bonds_angstrom": {"O144": 0.98}}, {"atom": "Si89", "bonds_angstrom": {"O107": 1.63, "Si83": 2.307, "Si104": 2.33, "Ge86": 2.366}, "bond_angles_degrees": [103.7, 104.4, 106.3, 111.2, 111.8, 118.6]}, {"atom": "Si104", "bonds_angstrom": {"O196": 1.631, "O144": 1.821, "Si96": 2.298, "Si89": 2.33}, "bond_angles_degrees": [99.2, 106.5, 107.0, 109.5, 110.2, 123.5]}, {"atom": "O144", "bonds_angstrom": {"H209": 0.98, "Si101": 1.817, "Si104": 1.821}, "bond_angles_degrees": [110.8, 113.6, 134.6]}]}, "near_atoms_in_HSE06_angstrom": {"start": {"H209": [1.25, -1.45, 0.45], "O144": [-0.89, -0.48, 1.53], "Si89": [1.79, -0.57, -0.79], "Ge86": [0.22, 0.75, -1.91], "Si104": [-0.12, -1.85, 1.17], "Si101": [-2.03, 0.63, 1.04], "Si94": [-0.95, 2.13, -0.38], "O107": [2.65, 0.38, 0.18], "Si97": [2.37, 1.46, 1.37], "O197": [1.91, 0.62, 2.66], "Si96": [-1.11, -3.26, -0.31], "O196": [0.52, -2.55, 2.46], "O171": [-2.54, 1.46, 2.34], "Ge93": [-3.7, -0.56, -0.19], "Si83": [3.14, -2.02, -1.9], "Ge73": [1.78, 2.19, -3.12], "Si138": [1.64, 0.65, 4.26], "O173": [0.05, 0.6, 4.63], "Ge75": [1.65, -3.32, -3.17], "O174": [-3.37, -1.61, 3.38], "Si131": [1.3, -3.83, 3.15], "Ge103": [-2.39, -4.3, 1.44], "Si74": [4.51, -0.53, -3.09], "O190": [2.62, -4.18, 2.31], "Si122": [-0.69, -0.32, 5.76], "O169": [-2.24, -0.58, 5.47], "O179": [0.08, -1.74, 5.79]}, "top, those over 0.1 Å from the start": {"H209": [0.0, 0.0, 0.0], "O144": [-0.68, -0.34, 1.13], "Si89": [1.7, -0.8, -0.49], "Si104": [0.18, -1.84, 0.95], "Si101": [-2.05, 0.69, 0.96], "Si94": [-1.0, 2.23, -0.43], "O107": [2.65, 0.28, 0.24], "O196": [0.61, -2.5, 2.37], "O171": [-2.45, 1.42, 2.35]}, "end, those over 0.1 Å from the start": {"H209": [-0.64, -0.23, 2.58], "O144": [-0.87, -0.47, 1.66], "Si89": [1.64, -0.71, -0.53], "Si104": [0.19, -1.77, 0.95], "Si101": [-2.09, 0.7, 0.98], "O196": [0.68, -2.48, 2.33], "Si83": [3.05, -2.0, -1.82], "O173": [0.0, 0.49, 4.52]}}, "other_routes_in_r²SCAN": ["Its top lies 0.02 eV over the given one's."], "run_times": ["r²SCAN relaxation in our DFT code (208 atoms): 57 s on 16 vCPUs (AMD EPYC).", "r²SCAN single point with a search for lower states in our DFT code (208 atoms): 113 s on 16 vCPUs (AMD EPYC).", "sketches of the reaction's routes from a model of springs: 4 s on 2 vCPUs (AMD EPYC).", "searches for saddles and their ends with a learned potential, and not DFT (209 atoms): 27 s on one shared H100.", "r²SCAN single point in our DFT code, 2 runs (209 atoms): 42 to 52 s each on 16 vCPUs (AMD EPYC 9755, Intel Xeon).", "r²SCAN relaxation of a reaction's end in our DFT code, 4 runs (209 atoms): 75 to 147 s each on 16 vCPUs (AMD EPYC, Intel Xeon 6975P-C, Intel Xeon Platinum 8488C).", "r²SCAN elastic band in our DFT code, 2 runs (209 atoms): 30 to 34 s each on one H100.", "r²SCAN single point with a search for lower states in our DFT code, 3 runs (209 atoms): 11 to 12 s each on one H100.", "HSE06 relaxation in our DFT code (208 atoms): 292 s on 16 vCPUs (AMD EPYC).", "HSE06 single point with a search for lower states in our DFT code (208 atoms): 31 s on one H200.", "HSE06 relaxation of a reaction's end in our DFT code, 2 runs (209 atoms): 14 s each on one H100.", "HSE06 elastic band in our DFT code (209 atoms): 106 s on one H100.", "HSE06 single point with a search for lower states in our DFT code, 3 runs (209 atoms): 34 s each on one H100.", "HISS single point with a search for lower states in our DFT code, 4 runs (208 to 209 atoms): 48 to 64 s each on one H100.", "r²SCAN displacements of hydrogen in our DFT code, 3 runs (209 atoms): 189 to 239 s each on 16 vCPUs (AMD EPYC 9755, Intel Xeon 6975P-C)."]}